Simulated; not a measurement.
{"formula": "TbFe3(BO3)4", "space_group": "R32", "property": "dielectric response", "method": {"name": "r²SCAN+U (U = 2.5 eV on Fe) finite displacements for the vibrations and the Born charges, by forces and Berry phases, and HSE06 perturbation theory for the electronic permittivity, at 0 K, in its magnetic order", "program": "our DFT code", "known_error": "In our tests of this method on magnetic insulators in which HSE06 gave a value, most of them with a U, the electronic permittivity was typically 5% from the measured one (12 crystals, whose mean errors reached 10%), and the static one typically 7% (15, many measured at room temperature, whose mean errors reached 21%), but no tested crystal had 4f in the core."}, "notes": ["Perturbation theory here doesn't take r²SCAN with spin, so the electronic permittivity is HSE06's, on the same structure.", "The indices and the reflectance, at normal incidence, hold well below the gap and above the vibrations, and the polarisability is by Clausius and Mossotti's relation. A single permittivity is a mean over directions, and the single index and the reflectance follow from the mean electronic permittivity. The principal indices are listed lowest first, and the birefringence is their spread.", "Tensors have x along a and y in the plane of a and b, and a Born tensor is that of the atom at its site's listed position, with a row for each direction of the field. An element's sites are numbered in the structure's order.", "The listed frequencies are harmonic, at Γ and transverse, with each degenerate set given once. Stability away from Γ wasn't calculated.", "The static permittivity is for a cell that keeps its shape, so it leaves out any part from a piezoelectric strain.", "The remaining notes are on the crystal's structure and ground state.", "Tb is calculated as trivalent, with its 4f electrons held in the core, so their moment and levels are left out. Its PAW file is pslibrary's, regenerated with an added f projector that was set by agreement with VASP.", "Tb's filled 4f level can really lie above the anions' bands, and narrow the gap greatly.", "In our tests on oxides, the gap in r²SCAN with a U missed measured ones by 0.5 eV on average, and was about as often too wide as too narrow.", "r²SCAN+U can choose the wrong magnetic order, or give one to a crystal that really has none."], "structure": {"cell": {"a": 9.56, "c": 7.58}, "sites": [["Tb", "3a", 0, 0, 0], ["Fe", "9d", 0.4518, 0, 0], ["B", "3b", 0, 0, 0.5], ["B", "9e", 0.5504, 0, 0.5], ["O", "9e", 0.1438, 0, 0.5], ["O", "9e", 0.4069, 0, 0.5], ["O", "18f", 0.0231, 0.8133, 0.1812]], "relaxed_in": "r²SCAN+U (U = 2.5 eV on Fe)", "starting_structure": "a calculated one from the Materials Project"}, "values": {"static_permittivity": 15.4, "electronic_permittivity": 3.85, "ionic_permittivity": 11.6, "refractive_index": 1.96, "principal_refractive_indices": [1.908, 1.988, 1.988], "birefringence": 0.08, "reflectance_below_the_gap": 0.105, "electronic_polarisability_Å3_per_formula_unit": 23.2, "static_permittivity_tensor": [[13.1, 0, 0], [0, 13.1, 0], [0, 0, 20.1]], "electronic_permittivity_tensor": [[3.95, 0, 0], [0, 3.95, 0], [0, 0, 3.64]], "born_charges_e": [{"site": "Tb", "mean": 3.96, "tensor": [[3.91, 0, 0], [0, 3.91, 0], [0, 0, 4.05]]}, {"site": "Fe", "mean": 3.81, "tensor": [[3.71, 0, 0], [0, 3.7, 0.06], [0, -0.01, 4.03]]}, {"site": "B1", "mean": 2.64, "tensor": [[3.61, 0, 0], [0, 3.61, 0], [0, 0, 0.71]]}, {"site": "B2", "mean": 2.46, "tensor": [[3.21, 0, 0], [0, 3.22, 0.09], [0, 0.31, 0.95]]}, {"site": "O1", "mean": -2.15, "tensor": [[-3.24, 0, 0], [0, -1.58, -0.53], [0, -0.5, -1.63]]}, {"site": "O2", "mean": -2.12, "tensor": [[-3.1, 0, 0], [0, -1.63, -0.3], [0, -0.39, -1.63]]}, {"site": "O3", "mean": -2.1, "tensor": [[-2.2, -0.54, -0.69], [-0.59, -2.45, -0.08], [-0.62, -0.06, -1.66]]}], "infrared_active_frequencies_cm-1": [44, 87, 158, 159, 189, 194, 201, 229, 248, 265, 272, 280, 310, 345, 367, 389, 392, 397, 441, 578, 625, 629, 667, 681, 730, 735, 968, 1224, 1245, 1274, 1294], "permittivity_that_each_adds": [3.14, 1.54, 0.32, 0.01, 0.07, 0.2, 0.22, 0.12, 0.45, 0.35, 1.0, 0.62, 0.59, 0.26, 0.27, 0.48, 0.76, 0.14, 0.0, 0.01, 0.0, 0.0, 0.04, 0.22, 0.01, 0.03, 0.0, 0.5, 0.05, 0.01, 0.18], "other_optical_frequencies_cm-1": [178, 308, 473, 633, 958, 988, 1256], "highest_polar_longitudinal_frequency_cm-1": 1427}, "ground_state": {"method": "r²SCAN+U", "program": "our DFT code", "energy_above_hull_meV_per_atom": 19, "magnetic_order_without_4f_moments": "antiferromagnetic"}, "notes_on_the_results": {"notes": ["Of the 11.6 that the ions add to the mean permittivity, 3.14 comes from the vibration at 44 cm⁻¹ (kinetic energy 45% O, 40% Tb and 13% Fe), 1.54 from that at 87 cm⁻¹ (55% Tb, 24% O and 18% Fe) and 1.00 from that at 272 cm⁻¹ (64% O and 33% Fe). The polar vibrations' mean frequency, weighted by what each adds and taken over inverse squares, is 78 cm⁻¹.", "The lowest optical vibration's kinetic energy is 45% O, 40% Tb and 13% Fe, and the highest one's 73% B and 27% O.", "For comparison, the crystal was relaxed again and calculated wholly in PBEsol, with a U of 3.5 eV on Fe. Its volume there is 0.3% smaller. Its gap on the k-mesh is then 2.10 eV. That gives a mean electronic permittivity of 4.78 and a static one of 18.4, with the lowest vibration at 39 cm⁻¹. That relaxation, and any run in PBEsol with phonons or Berry phases, count in this record's times, but not in its values."]}, "run_times": {"this_property": ["Our DFT code, r²SCAN+U finite-difference Γ-point phonons with their ground state (40 atoms, 50 k-points, spin-polarised): 32 min on 16 vCPUs (AMD EPYC).", "Our DFT code, r²SCAN+U single point with Berry-phase polarisation, 25 runs (40 atoms, 4×4×4 k-mesh, spin-polarised): 22 to 70 s each on 16 vCPUs (AMD EPYC), summing to 25 min.", "Our DFT code, HSE06 single point (40 atoms, 3×3×3 k-mesh, spin-polarised): 6.3 min on 16 vCPUs (AMD EPYC).", "Our DFT code, HSE06 DFPT permittivity and Born charges with their ground state (40 atoms, 3×3×3 k-mesh, spin-polarised): 36 min on 32 vCPUs (AMD EPYC).", "Our DFT code, PBEsol+U single point (40 atoms, 3×3×3 k-mesh, spin-polarised): 27 s on 4 vCPUs (AMD EPYC).", "Our DFT code, PBEsol+U single point (40 atoms, 108 k-points, spin-polarised): 41 s on 16 vCPUs (AMD EPYC).", "Our DFT code, PBEsol+U relaxation (40 atoms, 3×3×3 k-mesh, spin-polarised, 5 steps): 52 s on 16 vCPUs (AMD EPYC).", "Our DFT code, PBEsol+U single point with band energies, 2 runs (40 atoms, 108 k-points, spin-polarised): 63 s (bands at 28 k-points) and 78 s (bands at 43 k-points) on 16 vCPUs (AMD EPYC).", "Our DFT code, PBEsol+U DFPT Γ-point phonons, permittivity and Born charges with their ground state (40 atoms, 50 k-points, 72-point k-mesh for the field's response in a reduced basis, spin-polarised): 64 min on 16 vCPUs (AMD EPYC).", "Together these used 54 vCPU-hours."]}}